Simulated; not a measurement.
{"formula": "Ti2CrNiRh2Al2", "space_group": "P-4m2", "property": "magnetic ground state among collinear orders", "method": {"name": "r²SCAN", "program": "dft", "known_error": "On metals of V to Ni other than oxides and halides in our tests, it told rightly whether a magnet has a net moment or is an antiferromagnet in 82 of 96, made strong magnets' net moments 14% too large on average, and gave moments to 13 of 22 that have no magnetic order. Its competing phases and elements may have used any of our builds. Put on one zero, their energies agreed within 0.13 meV per atom in nine of ten, but about one magnetic run in fifty ended in another state."}, "notes": ["The moments are spins alone, and a site's is that within a sphere whose radius is about 0.4 of its atom's shortest bond.", "A label such as Rh2 counts that element's sites, in the structure's order.", "Moments that are too large can reverse the polarisation's sign, as they do in iron.", "r²SCAN puts the magnetic metals Cr, Fe and Co too low in energy beside many of their compounds, so one that has been made can seem unstable, most of all where that element is among its competing phases.", "In our tests r²SCAN made most magnetic metals' net moments too large, a few by over half. A weak moment can be several times too large, and even a large one may not be real."], "caution": "Some of these results are doubtful; see the notes after them.", "values": {"magnetic_order": "ferrimagnetic", "kind_of_order_is_decided_in_this_method": true, "net_moment_μB_per_formula_unit": 1.12, "magnetisation_T": 0.12, "site_moments_μB": {"Ti": -0.28, "Cr": 2.27, "Ni": -0.53, "Rh2": -0.04, "Al": -0.03}, "spin_polarisation_at_fermi_level_percent": -11, "list_of_orders": [{"order": "parallel spins on Cr with Ni opposed", "energy_meV_per_magnetic_atom": 0}, {"order": "spins opposed in none of the Cr–Cr pairs at 4.26 Å and 1/6 at 6.02 Å", "energy_meV_per_magnetic_atom": 16.7}, {"order": "spins opposed in none of the Cr–Cr pairs at 4.26 Å and 1/3 at 6.02 Å", "energy_meV_per_magnetic_atom": 28}, {"order": "spins opposed in half of the Cr–Cr pairs at 4.26 Å and all at 6.02 Å", "energy_meV_per_magnetic_atom": 61}, {"order": "spins opposed in all of the Cr–Cr pairs at 4.26 Å and 1/3 at 6.02 Å", "energy_meV_per_magnetic_atom": 84}]}, "structure": {"cell": {"a": 4.252, "c": 6.041}, "sites": [["Ti", "2g", 0, 0.5, 0.251], ["Cr", "1a", 0, 0, 0], ["Ni", "1c", 0.5, 0.5, 0.5], ["Rh", "1b", 0.5, 0.5, 0], ["Rh", "1d", 0, 0, 0.5], ["Al", "2g", 0, 0.5, 0.7425]], "relaxed_in": "r²SCAN", "starting_structure": "a calculated one from the Open Quantum Materials Database"}, "ground_state": {"method": "r²SCAN", "program": "dft", "energy_above_hull_meV_per_atom": 26}, "notes_on_the_results": {"notes": ["By their coarse meshes of k-points, the list's energies can be several meV off.", "The polarisation is averaged over about 0.1 eV, and is negative since it favours the minority spin.", "Spins are opposed in all of the Cr–Ni pairs at 4.26 Å and in none of the Cr–Cr pairs at 6.01 Å.", "This is the lowest state found from nine collinear starts. The list's distances and energies, per Cr or Ni atom, are from rougher runs with fewer k-points, on the structure relaxed from parallel spins. With the two compared states relaxed and with the full k-points, the best other state of short period whose large spins aren't parallel (spins opposed in none of the pairs at 4.26 Å and 1/3 at 6.02 Å) lies 28 meV per Cr or Ni atom higher. An order that turns over less often, as with two layers up and two down, or unevenly, as with one spin in four, lies closer to parallel spins, at +18.0 meV per Cr or Ni atom with the full k-points, but isn't counted as the best other state. The list leaves out further states, from +71 up."]}}